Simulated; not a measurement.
{"formula": "Ba2In3Ge", "space_group": "Cm", "property": "electric field gradients and quadrupole couplings", "method": {"name": "r²SCAN", "program": "dft", "known_error": "In our tests on 74 crystals, 83 quadrupole couplings of various elements lay typically 10% from the measured ones, and within 25% four times in five, though small ones can be far off."}, "notes": ["The gradients are for atoms at rest. Vzz is the tensor's principal value of largest size. A coupling is the size of eQVzz/h, for the isotope's tabulated quadrupole moment Q (Stone, IAEA, INDC(NDS)-0833, 2021). A site's number counts its element's sites in the structure's order.", "Spin–orbit coupling is left out, which can move the gradients at and beside In. In our tests it moved some heavy elements' by next to nothing, and Bi's in Bi₂Se₃ by over half."], "caution": "Some of these results are doubtful; see the notes after them.", "structure": {"cell": {"a": 12.062, "b": 4.792, "c": 8.189, "beta": 126.57}, "sites": [["Ba", "2a", 0, 0, 0], ["Ba", "2a", 0.1124, 0, 0.6491], ["In", "2a", 0.4011, 0, 0.2454], ["In", "2a", 0.3687, 0, 0.5768], ["In", "2a", 0.7053, 0, 0.3881], ["Ge", "2a", 0.7417, 0, 0.0696]], "relaxed_in": "r²SCAN", "starting_structure": "a calculated one from the Alexandria database"}, "values": {"sites": {"Ba1": {"Vzz_1e21_V_per_m2": 5.18, "asymmetry": 0.91, "isotope": "137Ba", "quadrupole_coupling_size_MHz": 29.6, "highest_NQR_line_MHz": 16.7}, "Ba2": {"Vzz_1e21_V_per_m2": -3.92, "asymmetry": 0.74, "isotope": "137Ba", "quadrupole_coupling_size_MHz": 22.4, "highest_NQR_line_MHz": 12.2}, "In1": {"Vzz_1e21_V_per_m2": -4.87, "asymmetry": 0.83, "Vzz_axis": "at 80° to its shortest bond (to Ge)", "isotope": "115In", "quadrupole_coupling_size_MHz": 90.8, "highest_NQR_line_MHz": 14.2}, "In2": {"Vzz_1e21_V_per_m2": 5.76, "asymmetry": 0.13, "Vzz_axis": "at 59° to its shortest bond (to In)", "isotope": "115In", "quadrupole_coupling_size_MHz": 107, "highest_NQR_line_MHz": 17.9}, "In3": {"Vzz_1e21_V_per_m2": -9.37, "asymmetry": 0.62, "Vzz_axis": "along b", "isotope": "115In", "quadrupole_coupling_size_MHz": 175, "highest_NQR_line_MHz": 28.2}, "Ge": {"Vzz_1e21_V_per_m2": -3.48, "asymmetry": 0.47, "isotope": "73Ge", "quadrupole_coupling_size_MHz": 16.5, "highest_NQR_line_MHz": 2.7}}}, "ground_state": {"method": "r²SCAN", "program": "dft", "energy_above_hull_meV_per_atom": 70, "magnetic_order": "none"}, "notes_on_the_results": {"notes": ["By Löwdin's projections, In1's p orbital along the axis of Vzz holds 0.71 electrons, and the two across it 0.63 each on average; In2's p orbital along the axis of Vzz holds 0.70 electrons, and the two across it 0.74 each on average; In3's p orbital along the axis of Vzz holds 0.74 electrons, and the two across it 0.65 each on average. These counts move charge from anions to cations, so they compare only between sites with like neighbours, and to about 0.03 electron. In our tests an imbalance of under 0.2 electron followed the gradient poorly.", "At Ba1, Ba2 and Ge, a coarser mesh of k-points may change the gradient by up to a quarter, or by 0.04 × 10²¹ V/m² where it is small.", "Where the asymmetry is near 1, Vzz's sign and axis say little."]}, "run_times": {"this_property": ["r²SCAN single point with electric field gradients, 2 runs (6 atoms): 23 s (1,080 k-points) and 39 s (2,160 k-points) on 16 vCPUs.", "r²SCAN single point (6 atoms, 450 k-points): 52 s on 4 vCPUs (Intel Xeon).", "Together these used 20 vCPU-minutes."]}}